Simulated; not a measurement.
{"formula": "Co21B6Sb2", "space_group": "Fm-3m", "property": "magnetic ground state among collinear orders", "method": {"name": "r²SCAN", "program": "dft", "known_error": "On metals of V to Ni other than oxides and halides in our tests, it told rightly whether a magnet has a net moment or is an antiferromagnet in 82 of 96, made strong magnets' net moments 14% too large on average, and gave moments to 13 of 22 that have no magnetic order. Its competing phases and elements may have used one too. Put on one zero, their energies agreed within 0.13 meV per atom in nine of ten, but about one magnetic run in fifty ended in another state."}, "notes": ["The moments are spins alone, and a site's is that within a sphere whose radius is about 0.4 of its atom's shortest bond.", "A label such as Co1 counts that element's sites, in the structure's order.", "The values with spin–orbit coupling rest on a further run, with no atom moved and the spins started along c. All the others leave it out.", "Moments that are too large can reverse the polarisation's sign, as they do in iron.", "r²SCAN puts the magnetic metals Cr, Fe and Co too low in energy beside many of their compounds, so one that has been made can seem unstable, most of all where that element is among its competing phases.", "In our tests r²SCAN made most magnetic metals' net moments too large, a few by over half. A weak moment can be several times too large, and even a large one may not be real."], "caution": "Some of these results are doubtful; see the notes after them.", "values": {"magnetic_order": "ferromagnetic", "kind_of_order_is_decided_in_this_method": true, "net_moment_μB_per_formula_unit": 24.94, "magnetisation_T": 1.0, "site_moments_μB": {"Co1": 2.11, "Co2": 0.71, "Co3": 1.6, "B": -0.08}, "spin_polarisation_at_fermi_level_percent": -40, "with_spin_orbit": {"sizes_of_spin_moments_μB": {"Co": {"from": 0.67, "to": 2.1}}, "net_spin_moment_μB_per_formula_unit": 24.35}, "without_it_on_the_same_k_points": {"sizes_of_spin_moments_μB": {"Co": {"from": 0.67, "to": 2.1}}, "net_spin_moment_μB_per_formula_unit": 24.37}, "list_of_orders": [{"order": "parallel spins", "energy_meV_per_magnetic_atom": 0}, {"order": "spins opposed in none of the Co3–Co3 pairs at 2.39 Å, none of the Co2–Co2 pairs at 2.44 Å and all of the Co1–Co3 pairs at 2.52 Å", "energy_meV_per_magnetic_atom": 24}, {"order": "spins opposed in half of the Co3–Co3 pairs at 2.39 Å, half of the Co2–Co2 pairs at 2.44 Å and all of the Co1–Co3 pairs at 2.52 Å", "energy_meV_per_magnetic_atom": 65}, {"order": "spins opposed in all of the Co3–Co3 pairs at 2.39 Å, none of the Co2–Co2 pairs at 2.44 Å and half of the Co1–Co3 pairs at 2.52 Å (0.3 to 1.8 μB on only 90% of the Co)", "energy_meV_per_magnetic_atom": 109}]}, "structure": {"cell": {"a": 10.501}, "sites": [["Co", "4a", 0, 0, 0], ["Co", "32f", 0.3837, 0.3837, 0.3837], ["Co", "48h", 0, 0.1695, 0.1695], ["B", "24e", 0.2771, 0, 0], ["Sb", "8c", 0.25, 0.25, 0.25]], "relaxed_in": "r²SCAN", "starting_structure": "a measured one from the Crystallography Open Database"}, "ground_state": {"method": "r²SCAN", "program": "dft", "energy_above_hull_meV_per_atom": 49}, "notes_on_the_results": {"notes": ["By their coarse meshes of k-points, the list's energies can be several meV off.", "The polarisation is averaged over about 0.1 eV, and is negative since it favours the minority spin.", "This is the lowest state found from 12 collinear starts. The list's distances and energies, per Co, are from rougher runs with fewer k-points, on the structure relaxed from parallel spins. With the two compared states relaxed and with the full k-points, the best other state lies 24 meV per Co higher. The list leaves out further states, from +69 up."]}}